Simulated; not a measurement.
{"formula": "C4H14Br4N2Pd", "space_group": "P2_1/c", "property": "effective masses", "method": {"name": "r²SCAN+rVV10 without spin–orbit coupling or phonons, as the bare bands' conductivity masses, averaged over each edge's carriers at 300 K", "program": "The DFT code and BoltzTraP2 26.3.1"}, "notes": ["The layers lie in the bc plane.", "A carrier's mass is the harmonic mean over directions.", "The distance to the next band is the least at one k-point, among the states within 0.1 eV of the edge.", "Coordinates of k are in the reciprocal axes of the conventional cell.", "The remaining notes are on the crystal's structure and ground state.", "In our tests on compounds of Rh, Ir, Pd, Pt or Au with oxygen or a halogen, the gap in r²SCAN+rVV10 was typically 30 to 50% narrower than HSE06's, which may itself be too wide."], "caution": "Some of these results are doubtful; see the notes after them.", "structure": {"cell": {"a": 9.259, "b": 7.794, "c": 7.978, "beta": 103.17}, "sites": [["N", "4e", 0.2256, 0.0376, 0.5608], ["H", "4e", 0.1557, 0.0473, 0.6439], ["H", "4e", 0.1685, 0.5236, 0.9507], ["H", "4e", 0.2474, 0.1626, 0.5305], ["H", "4e", 0.3243, 0.6832, 0.1799], ["H", "4e", 0.4038, 0.6442, 0.9018], ["H", "4e", 0.4162, 0.4902, 0.2583], ["H", "4e", 0.4499, 0.1745, 0.417], ["Pd", "2a", 0, 0, 0], ["C", "4e", 0.3625, 0.56, 0.1424], ["C", "4e", 0.4647, 0.5833, 0.0208], ["Br", "4e", 0.0311, 0.7155, 0.7338], ["Br", "4e", 0.2728, 0.0373, 0.0553]], "relaxed_in": "r²SCAN+rVV10", "starting_structure": "a measured one from the Crystallography Open Database"}, "values": {"electron_mass_mₑ": 1.1, "electron_masses_by_direction_mₑ": {"at 9° from c": 0.88, "along b": 0.94, "at 9° from the normal to the bc plane": 2.0}, "electron_mass_within_layers_mₑ": 0.92, "electron_density_of_states_mass_mₑ": 5.3, "effective_density_of_conduction_states_at_300_K_per_cm3": 3e+20, "conduction_bottom_at": "zone-boundary point k = (0, 0, 0.5)", "distance_to_the_next_conduction_band_eV": 0.0, "hole_mass_mₑ": 0.99, "hole_masses_by_direction_mₑ": {"along c": 0.63, "along b": 0.72, "normal to the bc plane": 26}, "hole_mass_within_layers_mₑ": 0.67, "hole_density_of_states_mass_mₑ": 6.6, "effective_density_of_valence_states_at_300_K_per_cm3": 4.3e+20, "valence_top_at": "near k = (0.54, 0.01, −0.37)", "distance_to_the_next_valence_band_eV": 0.03}, "ground_state": {"method": "r²SCAN+rVV10", "program": "dft", "energy_above_hull_meV_per_atom": 40, "magnetic_order": "none"}, "notes_on_the_results": {"notes": ["Two bands meet at the conduction bottom, to within 5 meV.", "The gap of these bands, 1.28 eV, is well under HSE06's with spin–orbit coupling, 2.29, so their edges may be other states than the real ones, or have other shapes."], "on_the_method": {"known_error": "These bands' gap is far from HSE06's, which our tests don't cover, and a light band's mass can then be off by a factor of two or more."}}, "run_times": {"this_property": ["r²SCAN+rVV10 single point with band energies, 7 runs (50 atoms, 3×3×3 k-mesh): from 7 s (bands at 2 k-points) to 55 s (bands at 320 k-points) on 16 vCPUs, summing to 3.8 min.", "BoltzTraP2, band interpolation and Boltzmann transport (50 atoms, 4 bands, 749 irreducible k-points): 14 s on 4 vCPUs (Intel Xeon).", "Together these used 61 vCPU-minutes."]}}